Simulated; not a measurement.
{"formula": "DyCu4In", "space_group": "F-43m", "property": "Seebeck coefficient against doping and temperature", "of": {"carriers": "electrons"}, "method": {"name": "Boltzmann equation at a constant relaxation time, on r²SCAN's bands with spin–orbit coupling", "program": "VASP 6.6.1 and BoltzTraP2 26.3.1", "known_error": "In our tests on six undoped semimetals at 300 K, it had the wrong sign in four, and missed the measured coefficients by 9 to 177 μV/K. In later tests with our DFT code on ScAs and WSi₂, whose bands overlap by over 1 eV, it had the right signs, and missed their small coefficients by up to 7 μV/K. Our only test on a doped crystal whose bands overlap by over 0.1 eV in r²SCAN was Cu₃SbSe₄, which is really a semiconductor, and there it missed measured coefficients by up to 340 μV/K."}, "notes": ["The bands are VASP's, with its own PAW files, since our DFT code can't give spin–orbit coupling with the PAW files that we made to hold 4f in the core. So their gap without the coupling can differ from the ground state's.", "BoltzTraP2 interpolated the bands from 635 k-points that symmetry leaves distinct, and misses further points near the edges by about 1 meV.", "Each mass is that of one parabolic band with as many electrons and the same conductivity or Seebeck coefficient. Those are of the electrons alone, and count the undoped crystal's own among them.", "While one sign of carrier conducts, the coefficient depends on how the relaxation time changes with energy, and not on its length. The second set of values has scattering in proportion to the density of states, which in doped crystals missed measurements by more, nearly always falling short, and sometimes had the wrong sign. Among undoped semimetals it had the measured sign in CoSi, NbP, NbAs, TaAs and ScAs, but on r²SCAN's bands not in Fe₂VAl.", "Doping only moves the Fermi level in the static crystal's bands, which is crude at 10²¹ per cm³. Phonon drag and polarons are left out, and whether the crystal can be so doped or so heated isn't calculated.", "The remaining notes are on the crystal's structure and ground state.", "Dy is calculated as trivalent, with its 4f electrons held in the core, so their moment and levels are left out. Its PAW file is pslibrary's, regenerated with an added f projector that was set by agreement with VASP."], "caution": "Some of these results are doubtful; see the notes after them.", "values": {"net_doping_per_cm3": [1e+18, 1e+19, 1e+20, 1e+21], "seebeck_coefficient_microvolt_per_K": {"300 K": [15, 13, -11, -28], "600 K": [13, 10, -15, -53], "900 K": [10, 7, -15, -74]}, "seebeck_coefficient_with_scattering_by_density_of_states_microvolt_per_K": {"300 K": [-95, -95, -67, 13], "600 K": [-79, -77, -55, 41], "900 K": [-55, -54, -40, 45]}, "conductivity_over_relaxation_time_1e18_per_ohm_m_s": {"300 K": [27, 26, 27, 91], "600 K": [32, 32, 33, 89], "900 K": [41, 41, 42, 87]}, "undoped_seebeck_coefficient_microvolt_per_K": {"300 K": 15, "600 K": 13, "900 K": 10}, "undoped_seebeck_coefficient_with_scattering_by_density_of_states_microvolt_per_K": {"300 K": -95, "600 K": -79, "900 K": -55}, "undoped_conductivity_over_relaxation_time_1e18_per_ohm_m_s": {"300 K": 27, "600 K": 32, "900 K": 41}, "undoped_carriers_of_each_sign_per_cm3": {"300 K": 9.8e+19, "600 K": 1.3e+20, "900 K": 1.9e+20}, "fermi_level_above_the_conduction_band_bottom_eV": {"300 K": [0.26, 0.26, 0.3, 0.65], "600 K": [0.29, 0.29, 0.33, 0.64], "900 K": [0.32, 0.32, 0.35, 0.61]}, "conductivity_mass_in_electron_masses": {"300 K": [0.14, 0.14, 0.15, 0.31], "600 K": [0.15, 0.15, 0.16, 0.32], "900 K": [0.18, 0.18, 0.19, 0.33]}, "seebeck_mass_in_electron_masses": {"300 K": [0.28, 0.29, 0.29, 0.94], "600 K": [0.31, 0.31, 0.32, 0.9], "900 K": [0.38, 0.38, 0.4, 0.89]}, "highest_power_factor_over_relaxation_time_1e10_W_per_m_K2_s": {"300 K": 7.2, "600 K": 25, "900 K": 48}, "doping_at_that_power_factor_per_cm3": {"300 K": 1e+21, "600 K": 1e+21, "900 K": 1e+21}, "seebeck_coefficient_at_that_power_factor_microvolt_per_K": {"300 K": -28, "600 K": -53, "900 K": -74}, "overlap_of_these_bands_eV": 0.29}, "structure": {"cell": {"a": 7.162}, "sites": [["Dy", "4a", 0, 0, 0], ["Cu", "16e", 0.6246, 0.6246, 0.6246], ["In", "4c", 0.25, 0.25, 0.25]], "relaxed_in": "r²SCAN", "starting_structure": "a calculated one from the Materials Project"}, "ground_state": {"method": "r²SCAN", "program": "our DFT code", "energy_above_hull_meV_per_atom": 0, "magnetic_order_without_4f_moments": "none"}, "notes_on_the_results": {"notes": ["The undoped crystal's own electrons and holes change the coefficient by 10 μV/K or more up to 10²⁰ per cm³ at 300 K, up to 10²⁰ at 600 K and up to 10²⁰ at 900 K, and the second set's often at heavier doping and lower temperature too. Those values, of which some even have their sign reversed, hang on the overlap, and on giving electrons and holes the same relaxation time. r²SCAN can close a real gap. In our DFT code and without spin–orbit coupling, HSE06 gives these bands no gap.", "The bands have an overlap of 0.29 eV, against an overlap of 0.29 eV without spin–orbit coupling. A narrow gap or an overlap can change much with the method, and these results with it. The 4f electrons of Dy are held in the core. That leaves out their moments, which would scatter the carriers, and their levels, which may lie in the gap and trap them.", "Within 0.3 eV of their bottom, the conduction bands have minima at X (3 valleys). Valleys with a barrier of under 15 meV between them count as one.", "If the real crystal has a gap, even HSE06 may leave it too narrow or closed, since the structure was relaxed without one, which can move the bonds that set it.", "The undoped values hang on the overlap, and the coefficient above all on the assumption that electrons and holes have the same relaxation time. At 300, 600 and 900 K the two sets disagree even in its sign, so the bands alone don't settle it.", "The highest power factor is sought among the dopings of 10¹⁷ to 10²¹ per cm³ that give the coefficient the carriers' own sign, and leave the Fermi level within 0.5 eV of the overlap. At 300, 600 and 900 K it is still rising at one of those limits. At 300, 600 and 900 K its coefficient is under 100 μV/K in size, so the carriers' own conduction of heat would leave a poor thermoelectric."]}, "run_times": {"this_property": ["VASP, r²SCAN single point, 2 runs (6 atoms): 47 s (4×4×4 k-mesh, light settings) and 1.7 min (8×8×8 k-mesh) on 4 vCPUs (AMD EPYC).", "VASP, r²SCAN single point with band energies (6 atoms, 8×8×8 k-mesh, bands at 215 k-points): 5.8 min on 4 vCPUs (AMD EPYC).", "VASP, r²SCAN+SOC single point with band energies, 4 runs (6 atoms, 8×8×8 k-mesh): from 9.0 min (bands at 135 k-points) to 26 min (bands at 264 k-points) on 16 vCPUs (AMD EPYC), summing to 64 min.", "BoltzTraP2, band interpolation and Boltzmann transport (6 atoms, 10 bands, 635 irreducible k-points): 31 s on 4 vCPUs (AMD EPYC).", "BoltzTraP2, band interpolation and search for valleys (6 atoms, 10 bands, 635 irreducible k-points): 29 s on 4 vCPUs (AMD EPYC).", "Together these used 18 vCPU-hours."]}}